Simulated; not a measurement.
{"material": "amorphous SiO₂/largely crystalline HfO₂ with an oxide layer of 75% Dy and 25% La", "family": "dipole layers between amorphous silica and largely crystalline hafnia", "design": {"dopant": "La", "codopant": "Dy", "share": 75}, "added_cations_1e14_per_cm2": {"Dy": 5.44, "La": 1.81}, "method": "Learned potentials made this structure. NEP89 quenched the two films, and PET-MAD relaxed them, and then, with every mass set to 25 u, melted the middle of the stack at 5000 K, held it at 3200 K for 4.5 ps, cooled it to 1400 K in 9 ps and then to 100 K, and relaxed it. r²SCAN in our DFT code at 500 eV (PAW, Γ point, dipole correction) then relaxed it for up to 12 steps, towards 0.12 eV/Å. Atoms tagged 0 stayed where the potentials put them, and those tagged 2 moved as one body. The undoped stacks' and crystalline oxides' values were calculated beforehand in our DFT code, with the same PAW files. A threshold shift is the vacuum step of a blank, which is the same stack with a layer of HfO₂, less this stack's. The learned potential is poor for open 4f shells, so it melted Y in place of Dy, and only the DFT relaxation tells the two apart. There Dy is trivalent, with its 4f electrons held in the core, so their levels are left out of the gap.", "check_against_measurements": "This method missed its check: for six elements, differences between mean shifts were 0.32 V off, where 0.25 was allowed and predicting no change gives 0.44. That supports a large change's direction, and not its size. The other quantities are unchecked. Measured with Dy alone, in other stacks: about −0.25 V from a 1 nm cap, of which an unknown share reached the interface (Van Elshocht et al., Journal of Vacuum Science and Technology B 27, 209, 2009).", "limits": "There is no silicon channel, gate metal or fixed charge, and the layer was put at the interface by hand. The potentials have no explicit long-range electrostatics. PET-MAD's energies favour large dipoles more than r²SCAN's do, so it probably exaggerates differences between layers. The slab's free faces can set its gap. The melt's height is fixed by an assumed volume for each oxide, which the added thickness mostly repeats.", "note": "This is one small glass. Its step scatters from glass to glass by 0.6 to 1.2 V, depending on the layer, so only the mean of many is a prediction. A state's shares are as our DFT code divides it among the atoms, and another division would give other shares.", "caution": "Some of these results are doubtful; see the notes after them.", "zero_of_the_shifts": "The blank only adds HfO₂ to HfO₂, which should shift nothing, yet its vacuum step lies 0.26 ± 0.05 V from that of the stack with no layer, for an unknown cause. So the zero of these shifts is unsure by about that much, and those from the blank were mostly more negative than the measured ones.", "threshold_shift_of_all_cells_V": {"mean": -0.403, "standard_error": 0.076, "cells": 128, "mean_from_the_stack_with_no_layer": -0.138}, "r2SCAN": {"vacuum_step_hafnia_less_silica_eV": -0.888, "slab_gap_eV": 4.253, "highest_filled_state_shares": {"Si": 0.0, "O": 0.96, "Hf": 0.04, "Dy": 0.0, "La": 0.0}, "lowest_empty_state_shares": {"Si": 0.02, "O": 0.41, "Hf": 0.33, "Dy": 0.04, "La": 0.2}, "threshold_shift_V": -1.044, "largest_force_left_eV_per_angstrom": 1.841, "dopants": {"Dy": {"effective_coordination_number": 5.21, "oxygen_bond_angstrom": 2.252, "share_of_its_oxygens_on_Si": 0.36, "share_of_its_oxygens_on_Hf": 0.64}, "La": {"effective_coordination_number": 4.84, "oxygen_bond_angstrom": 2.418, "share_of_its_oxygens_on_Si": 0.18, "share_of_its_oxygens_on_Hf": 0.91}}, "Si_O_Si_bridges": 43, "oxygens_on_one_Si": 10, "O_O_bonds": 0}, "structure_from_the_learned_potentials": {"cell_angstrom": [10.5, 10.5, 29.0], "elements": "Si O O O O Si Si O O O Si O Si O O Si Si O Si Si O O O O O O O Si O O Si O O O O O O O Si O Si Si O O Si O Si O O O O Si O O O O Si O O O Si O O Si O O Si O O Si Si Si O Hf Hf O O O O O O O O Hf O Hf O O O O O Hf O Hf O Hf O O O O O Hf Hf O O Hf Hf O O O O O Hf Hf O O O O Hf Hf O O O O Hf Hf O O O O Hf Hf O O Hf Hf O Hf Hf O O O Hf O O O O Dy O O O O O Dy Dy O La O O La Dy Dy O Dy", "tags": "00000101101101110010101010110010110000110110010101101101111000011010010022122212111111222121212112212111221211122211112212211211122222211221221111111111111111111111", "positions_angstrom": [[2.89, 8.423, 5.699], [7.888, 6.806, 6.047], [8.286, 2.009, 7.026], [9.665, 8.575, 5.551], [4.387, 8.602, 5.124], [9.138, 3.671, 11.538], [6.776, 9.222, 8.581], [4.192, 3.473, 9.697], [3.833, 4.649, 12.639], [8.072, 8.752, 7.717], [1.002, 8.793, 13.627], [2.339, 5.018, 10.514], [1.938, 3.24, 6.766], [7.464, 10.179, 9.67], [9.677, 5.76, 14.484], [8.658, 5.856, 9.785], [1.843, 8.073, 8.24], [3.144, 2.26, 6.287], [6.975, 7.319, 10.627], [1.388, 6.0, 6.241], [7.069, 5.744, 10.25], [4.971, 0.527, 5.534], [2.077, 9.189, 12.495], [1.742, 9.541, 5.342], [9.635, 5.055, 10.766], [8.966, 5.626, 8.236], [7.624, 3.837, 11.994], [0.352, 6.515, 13.706], [0.643, 9.047, 7.699], [0.4, 2.81, 6.462], [0.236, 1.666, 10.075], [2.182, 4.626, 6.003], [4.009, 9.962, 11.033], [10.311, 7.897, 12.852], [7.006, 9.18, 5.289], [5.868, 2.868, 5.978], [1.496, 6.551, 7.772], [10.315, 5.756, 5.944], [2.969, 8.702, 11.214], [8.658, 7.483, 10.188], [8.16, 8.385, 6.122], [4.149, 3.236, 13.419], [5.718, 1.604, 10.476], [10.125, 0.452, 6.071], [8.85, 5.644, 6.612], [9.954, 3.316, 12.894], [0.329, 9.528, 6.161], [2.133, 8.398, 9.814], [4.987, 1.571, 8.038], [9.413, 2.53, 10.437], [3.434, 7.168, 11.68], [9.874, 1.693, 7.043], [1.654, 2.406, 10.473], [4.044, 1.912, 12.434], [2.157, 7.042, 5.264], [6.073, 8.045, 9.52], [4.927, 0.751, 11.652], [3.084, 3.052, 14.641], [0.21, 0.364, 11.011], [5.635, 9.435, 7.454], [4.702, 1.822, 6.445], [6.578, 3.609, 8.34], [3.113, 8.473, 7.316], [2.78, 5.665, 11.932], [1.367, 7.514, 14.622], [1.97, 3.516, 8.351], [2.583, 3.587, 9.813], [10.328, 1.296, 8.528], [8.047, 4.34, 6.148], [5.468, 2.6, 9.198], [7.188, 3.207, 6.87], [5.518, 9.542, 5.84], [3.482, 2.166, 22.048], [10.482, 0.695, 23.442], [7.163, 9.254, 13.65], [6.978, 2.165, 22.053], [5.227, 4.652, 23.818], [5.233, 7.094, 23.869], [5.268, 7.92, 20.191], [5.234, 9.902, 23.815], [6.176, 9.921, 15.334], [0.582, 1.818, 15.945], [7.293, 7.557, 17.911], [10.48, 7.786, 19.437], [5.18, 2.85, 20.106], [0.192, 4.443, 19.194], [10.479, 4.693, 21.861], [10.476, 7.416, 22.056], [10.487, 9.944, 21.857], [8.644, 8.33, 20.266], [1.734, 9.899, 23.812], [5.496, 5.379, 17.172], [3.479, 4.694, 21.863], [3.33, 7.287, 19.632], [10.48, 2.168, 22.055], [7.271, 6.857, 19.776], [1.338, 6.154, 19.32], [3.48, 7.414, 22.059], [8.728, 4.653, 23.817], [9.221, 6.076, 19.307], [6.984, 7.412, 22.05], [3.347, 3.658, 19.145], [7.474, 9.328, 16.9], [1.757, 8.39, 20.333], [1.734, 1.841, 23.865], [3.483, 0.695, 23.44], [7.126, 3.006, 19.502], [8.726, 7.097, 23.876], [6.966, 7.908, 12.122], [10.42, 2.059, 18.574], [8.953, 3.42, 20.239], [3.486, 9.939, 21.858], [6.98, 5.946, 23.445], [8.728, 3.283, 22.344], [9.706, 4.336, 17.327], [0.056, 9.924, 19.08], [7.925, 1.058, 19.72], [6.7, 5.058, 18.918], [6.979, 0.697, 23.444], [8.73, 8.532, 22.341], [8.904, 0.22, 16.815], [1.728, 4.649, 23.817], [8.734, 9.906, 23.809], [4.058, 5.58, 18.856], [9.26, 2.428, 16.924], [1.729, 8.53, 22.341], [8.057, 8.253, 15.287], [5.789, 10.149, 17.762], [3.33, 8.799, 18.328], [5.228, 1.846, 23.871], [5.229, 3.285, 22.343], [5.233, 8.531, 22.342], [1.724, 7.091, 23.871], [6.98, 9.942, 21.86], [10.475, 5.945, 23.447], [2.504, 2.433, 16.451], [1.69, 3.424, 20.268], [1.731, 3.283, 22.341], [3.477, 5.944, 23.448], [10.252, 7.98, 17.415], [8.728, 1.845, 23.87], [6.981, 4.69, 21.862], [9.809, 0.946, 20.066], [4.494, 3.59, 17.059], [4.762, 6.98, 16.374], [0.631, 10.025, 14.561], [7.102, 5.187, 15.964], [8.907, 6.336, 16.609], [3.443, 0.643, 16.081], [5.893, 0.042, 12.727], [1.397, 5.692, 12.798], [8.408, 2.342, 15.042], [5.639, 3.29, 14.099], [7.795, 4.202, 14.06], [10.05, 1.388, 13.843], [3.212, 1.723, 18.459], [4.45, 0.216, 19.569], [7.294, 2.579, 17.583], [1.86, 3.903, 17.756], [5.752, 1.789, 15.911], [4.266, 9.064, 16.409], [0.452, 10.018, 16.935], [8.663, 10.318, 13.009], [9.063, 9.573, 10.942]]}, "structure_after_r2SCAN": {"cell_angstrom": [10.5, 10.5, 29.0], "elements": "Si O O O O Si Si O O O Si O Si O O Si Si O Si Si O O O O O O O Si O O Si O O O O O O O Si O Si Si O O Si O Si O O O O Si O O O O Si O O O Si O O Si O O Si O O Si Si Si O Hf Hf O O O O O O O O Hf O Hf O O O O O Hf O Hf O Hf O O O O O Hf Hf O O Hf Hf O O O O O Hf Hf O O O O Hf Hf O O O O Hf Hf O O O O Hf Hf O O Hf Hf O Hf Hf O O O Hf O O O O Dy O O O O O Dy Dy O La O O La Dy Dy O Dy", "tags": "00000101101101110010101010110010110000110110010101101101111000011010010022122212111111222121212112212111221211122211112212211211122222211221221111111111111111111111", "positions_angstrom": [[2.89, 8.423, 5.699], [7.888, 6.806, 6.047], [8.286, 2.009, 7.026], [9.665, 8.575, 5.551], [4.387, 8.602, 5.124], [9.419, 3.92, 11.389], [6.776, 9.222, 8.581], [4.256, 3.547, 9.657], [3.642, 4.689, 12.699], [8.072, 8.752, 7.717], [0.862, 9.004, 13.338], [2.361, 5.03, 10.46], [1.938, 3.24, 6.766], [7.436, 10.202, 9.648], [9.457, 6.026, 14.138], [8.629, 5.98, 9.763], [1.843, 8.073, 8.24], [3.144, 2.26, 6.287], [6.871, 7.326, 10.62], [1.388, 6.0, 6.241], [7.047, 5.759, 10.225], [4.971, 0.527, 5.534], [2.094, 9.306, 12.348], [1.742, 9.541, 5.342], [9.663, 5.449, 10.86], [8.966, 5.626, 8.236], [7.909, 3.752, 11.808], [0.163, 6.754, 13.403], [0.643, 9.047, 7.699], [0.4, 2.81, 6.462], [0.298, 1.963, 9.992], [2.182, 4.626, 6.003], [3.956, 10.008, 10.795], [10.232, 8.134, 12.461], [7.006, 9.18, 5.289], [5.868, 2.868, 5.978], [1.496, 6.551, 7.772], [10.315, 5.756, 5.944], [2.986, 8.734, 11.116], [8.506, 7.603, 10.126], [8.16, 8.385, 6.122], [4.146, 3.223, 13.26], [5.756, 1.626, 10.43], [10.125, 0.452, 6.071], [8.85, 5.644, 6.612], [10.329, 3.472, 12.638], [0.329, 9.528, 6.161], [2.037, 8.421, 9.803], [4.987, 1.571, 8.038], [9.852, 3.202, 10.0], [3.452, 7.209, 11.592], [9.874, 1.693, 7.043], [1.836, 2.352, 10.394], [3.962, 1.979, 12.205], [2.157, 7.042, 5.264], [5.997, 8.084, 9.513], [4.837, 0.776, 11.496], [3.369, 2.722, 14.635], [-0.09, 0.968, 11.21], [5.635, 9.435, 7.454], [4.702, 1.822, 6.445], [6.578, 3.609, 8.34], [3.113, 8.473, 7.316], [2.711, 5.736, 11.874], [1.074, 7.759, 14.398], [1.97, 3.516, 8.351], [2.656, 3.608, 9.778], [10.328, 1.296, 8.528], [8.047, 4.34, 6.148], [5.492, 2.619, 9.17], [7.188, 3.207, 6.87], [5.518, 9.542, 5.84], [3.511, 2.415, 21.752], [10.51, 0.945, 23.145], [7.046, 9.284, 13.47], [7.007, 2.415, 21.757], [5.256, 4.902, 23.522], [5.262, 7.343, 23.573], [5.328, 8.12, 19.952], [5.263, 10.152, 23.518], [6.047, 10.058, 15.111], [0.452, 2.058, 15.516], [7.241, 7.826, 17.669], [10.506, 8.0, 19.127], [5.2, 3.138, 19.84], [0.231, 4.666, 18.869], [10.508, 4.943, 21.565], [10.505, 7.666, 21.76], [10.516, 10.194, 21.561], [8.677, 8.555, 19.974], [1.763, 10.149, 23.516], [5.501, 5.686, 16.903], [3.508, 4.943, 21.566], [3.34, 7.483, 19.441], [10.509, 2.417, 21.759], [7.271, 7.114, 19.536], [1.406, 6.358, 19.042], [3.509, 7.664, 21.762], [8.757, 4.902, 23.52], [9.266, 6.306, 18.963], [7.013, 7.662, 21.754], [3.429, 3.892, 18.77], [7.369, 9.59, 16.651], [1.758, 8.635, 20.059], [1.763, 2.091, 23.568], [3.512, 0.945, 23.143], [7.165, 3.298, 19.248], [8.755, 7.347, 23.58], [6.754, 7.765, 12.136], [10.498, 2.31, 18.233], [9.005, 3.688, 19.938], [3.515, 10.189, 21.562], [7.009, 6.196, 23.149], [8.757, 3.532, 22.047], [9.757, 4.574, 16.998], [0.027, 10.136, 18.705], [7.994, 1.328, 19.424], [6.738, 5.329, 18.651], [7.008, 0.947, 23.148], [8.758, 8.782, 22.045], [8.755, 0.504, 16.48], [1.756, 4.899, 23.521], [8.763, 10.155, 23.513], [4.086, 5.827, 18.598], [9.301, 2.675, 16.602], [1.758, 8.78, 22.044], [8.003, 8.44, 15.094], [5.732, 10.499, 17.491], [3.48, 9.011, 18.221], [5.257, 2.095, 23.575], [5.258, 3.534, 22.047], [5.262, 8.78, 22.046], [1.753, 7.341, 23.574], [7.01, 10.192, 21.564], [10.504, 6.195, 23.15], [2.307, 2.364, 16.297], [1.759, 3.65, 19.945], [1.76, 3.533, 22.045], [3.506, 6.194, 23.152], [10.303, 8.093, 17.101], [8.757, 2.095, 23.574], [7.01, 4.94, 21.566], [9.877, 1.17, 19.72], [4.644, 3.888, 16.872], [4.688, 7.248, 16.048], [0.392, 10.265, 14.134], [7.023, 5.402, 15.726], [8.838, 6.543, 16.409], [2.519, 0.308, 16.159], [5.673, 0.001, 12.602], [1.297, 5.921, 12.642], [8.307, 2.66, 14.755], [5.688, 3.41, 13.746], [7.679, 4.51, 13.781], [9.823, 1.549, 13.399], [3.353, 1.923, 18.067], [4.495, 0.445, 19.34], [7.373, 2.879, 17.348], [1.898, 4.04, 17.401], [5.941, 2.155, 15.711], [4.136, 9.279, 16.244], [0.376, 10.125, 16.475], [8.439, 10.357, 12.666], [9.184, 9.68, 10.75]]}, "notes_on_the_results": {"known_limit": "Where our DFT code holds a lanthanide's 4f shell in the core, it uses pslibrary's PAW files with an added f projector. That projector was set by agreement with VASP, so a repeat in VASP isn't wholly independent. "}, "run_times": ["melt and quench of 2 cells with the learned potential PET-MAD, 64 runs (164 atoms): 2,496 to 7,906 s each on 4 vCPUs (AMD EPYC, Intel Xeon).", "r²SCAN relaxation in our DFT code, 128 runs (164 atoms): 144 to 1,318 s each on 16 vCPUs (AMD EPYC, Intel Xeon).", "HSE06 single point in our DFT code, 4 runs (164 atoms): 440 to 667 s each on 16 vCPUs (AMD EPYC)."]}